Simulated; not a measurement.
{"formula": "Rb2KV2F7", "space_group": "I4/mmm", "property": "relaxed structure and formation energy", "method": {"name": "r²SCAN+U (U = 1 eV on V)", "program": "dft", "known_error": "On oxides and halides with a U in our tests, it missed measured formation enthalpies by 0.03 eV per atom and volumes by 1% on average. Its competing phases and elements may have used any of our builds. Put on one zero, their energies agreed within 0.13 meV per atom in nine of ten, but about one magnetic run in fifty ended in another state."}, "notes": ["A learned potential took the relaxation's first steps, and DFT finished it. No distortion of lower symmetry was looked for, except any that an order of spins or orbitals brings, so the crystal may be unstable against one.", "The hull is built from a list of measured and predicted phases of these elements, in the same method. Most of those were relaxed by a learned potential and then loosely by DFT, which in a few left the potential's cell as it was.", "The energies of the metals with a U, and of O₂, F₂ and Cl₂, each have a shift that is fitted to measured formation enthalpies.", "In our tests on fluorides of Cr and Co, the method favoured the metal's higher valence by about 0.2 eV per metal atom, which bears on the energy above the hull.", "A label such as F1 counts that element's sites, in the structure's order.", "The formation energy is relative to bcc Rb, bcc K, V's fitted energy and F₂'s fitted energy.", "Our list of phases has no other structure of this formula, so none was compared.", "Its gap is called direct or indirect in the zone of the magnetic cell, which is twice as large as the crystal's primitive cell and folds its bands.", "In our tests on five chlorides and bromides, the gap in r²SCAN with a U was up to 1.5 eV too narrow. We have tested no fluoride, whose gap may be several eV too narrow.", "r²SCAN+U can choose the wrong magnetic order, or give one to a crystal that really has none."], "values": {"formation_energy_eV_per_atom": -3.051, "energy_above_hull_meV_per_atom": 2, "band_gap_eV": 2.51, "gap_is_direct": true, "least_direct_gap_eV": 2.51, "density_g_per_cm3": 3.87, "volume_Å3_per_atom": 15.9, "magnetic_order": "antiferromagnetic", "kind_of_order_is_decided_in_this_method": true, "net_moment_μB_per_formula_unit": 0.0, "dimensions_of_bonding": 3, "is_polar": false, "nearest_neighbours_Å": {"V–F": 2.07, "Rb–F": 2.8, "K–F": 2.9}, "neighbours": {"Rb": "9 F (1 at 2.80, 4 at 2.92 and 4 at 2.94 Å)", "K": "12 F (8 at 2.90 and 4 at 2.94 Å) [KF₁₂ cuboctahedron]", "V": "6 F (1 at 2.07 and 5 at 2.08 Å) [VF₆ octahedron]", "F1": "2 V at 2.07 Å (180° apart) and 4 K at 2.94 Å", "F2": "1 V at 2.08 Å and 5 Rb (1 at 2.80 and 4 at 2.94 Å)", "F3": "2 V at 2.08 Å (177° apart), 2 K at 2.90 Å and 2 Rb at 2.92 Å"}, "shortest_distances_of_other_pairs_Å": {"Rb–V": 3.55, "K–V": 3.6}, "lowest_mixture_of_other_formulas": [{"formula": "Rb3V2F7", "space_group": "I4/mmm", "share_of_atoms": 0.5, "formation_energy_eV_per_atom": -3.051, "structure_is_from": "Alexandria"}, {"formula": "RbK2V2F7", "space_group": "I4/mmm", "share_of_atoms": 0.5, "formation_energy_eV_per_atom": -3.055, "structure_is_by_analogy": true}], "energy_above_that_mixture_meV_per_atom": 2}, "structure": {"cell": {"a": 4.159, "c": 22.058}, "sites": [["Rb", "4e", 0, 0, 0.1846], ["K", "2a", 0, 0, 0], ["V", "4e", 0, 0, 0.406], ["F", "2b", 0, 0, 0.5], ["F", "4e", 0, 0, 0.3115], ["F", "8g", 0, 0.5, 0.0918]], "relaxed_in": "r²SCAN+U (U = 1 eV on V)", "before_relaxation": {"source": "a calculated one from the Alexandria database", "space_group": "I4/mmm", "cell": {"a": 4.242, "c": 22.458}, "sites": [["Rb", "4e", 0, 0, 0.1851], ["K", "2a", 0, 0, 0], ["V", "4e", 0, 0, 0.4056], ["F", "2b", 0, 0, 0.5], ["F", "4e", 0, 0, 0.311], ["F", "8g", 0, 0.5, 0.0925]]}}, "notes_on_the_results": {"notes": ["Through its 6 F, V shares corners with 5 V (V–F–V 177 to 180°). That count leaves out Rb and K.", "Occupations of the d shells' natural orbitals, out of 1 for each spin, with U = 1 eV on V: V, majority 0.99 × 3, 0.11 × 2 and minority 0.10, 0.09, 0.04 × 3."]}, "run_times": {"relaxation_and_ground_state": ["The learned potential PET-OMat, first guess at the structure, which DFT may not use (12 atoms): 7 s on 4 vCPUs (Intel Xeon).", "r²SCAN+U single point, 11 runs (spin-polarised): from 8 s (12 atoms, 49 k-points, light settings) to 31 s (24 atoms, 32 k-points, light settings) on 4 vCPUs (Intel Xeon), summing to 2.9 min.", "r²SCAN+U single point, 3 runs (24 atoms, spin-polarised): from 7 s (100 k-points) to 10 s (36 k-points, light settings) on 16 vCPUs, summing to 26 s.", "r²SCAN+U relaxation (12 atoms, 49 k-points, spin-polarised, 6 steps): 19 s on 4 vCPUs (Intel Xeon).", "r²SCAN+U single point (12 atoms, 49 k-points, light settings): 8 s on 4 vCPUs (Intel Xeon).", "r²SCAN+U single point with band energies, 2 runs (24 atoms, 100 k-points, spin-polarised): 13 s (bands at 50 k-points) and 22 s (bands at 18 k-points) on 16 vCPUs.", "Together these used 30 vCPU-minutes."]}}